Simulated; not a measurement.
{"formula": "Ba2GaSn2", "space_group": "Amm2", "property": "optical response and colour of a metal", "method": {"name": "r²SCAN", "program": "dft", "known_error": "In our tests on 21 metals, its reflectance near 633 nm missed the measured one by 4 percentage points in the median, but by 19 to 28 in copper, TiN and AuAl₂, and in an earlier test by 38 in VN."}, "notes": ["The spectrum is that of independent particles, without local fields or spin–orbit coupling. The free electrons' damping isn't calculated, but taken as 0.1 eV. The transitions between bands are smeared by 0.1 eV, and their lifetimes, which would smooth peaks and dips, are left out.", "A reflectance is a flat surface's at normal incidence, and the colour is that of its mirror reflection in daylight. They and ε are means over polarisations. The film is free-standing and has that mean ε, and the sunlight is AM1.5G. The sphere is far smaller than the wavelength, and a value for a range is a mean over photon energy. The dip is the lowest clear local minimum from 390 to 750 nm, and its place is only rough.", "The lowest plasmon is taken as the first energy at which ε₁ rises through zero with an ε₂ under 2, or under 5 if that zero is sharp. The strongest peak of energy loss can lie far higher. Over 8 eV ε₁ often grazes zero, so the plasmon can be many eV wide, and another zero could have counted. Its energy hasn't been tested against measurement."], "values": {"unscreened_plasma_energy_of_free_electrons_eV": 3.77, "least_unscreened_plasma_energy_over_polarisations_eV": 1.89, "polarisation_of_plasmon_and_onset": "along c", "lowest_plasmon_eV": 10.11, "interband_onset_eV": null, "reflectance_percent": {"450 nm": 41, "550 nm": 39, "633 nm": 47, "650 nm": 49}, "permittivity_at_633_nm": {"ε1": -1.7, "ε2": 9.8}, "dip_in_reflectance": {"wavelength_nm": 520, "reflectance_percent": 38}, "interband_ε2": {"0.5 eV": 22, "0.75 eV": 19, "1 eV": 16, "1.25 eV": 19, "1.5 eV": 17, "2 eV": 9.1, "3 eV": 12, "5 eV": 6.8}, "plasmonic_quality_−ε1/ε2_at_633_nm": 0.17, "colour_CIELAB": {"L*": 70, "a*": 6, "b*": 1, "C*": 6}, "sunlight_absorbed_by_an_opaque_piece_percent": 51, "daylight_through_a_10_nm_film_percent": 42, "width_of_hyperbolic_range_eV": 0.0, "absorption_of_a_small_sphere_in_water_um2_per_um3": {"400 to 700 nm": 18, "700 to 1350 nm": 6.8}, "mean_interband_ε2_from_800_to_2500_nm": 18}, "structure": {"cell": {"a": 5.058, "b": 4.384, "c": 15.554}, "sites": [["Ba", "2a", 0, 0, 0], ["Ba", "2a", 0, 0, 0.2376], ["Ga", "2b", 0.5, 0, 0.4252], ["Sn", "2b", 0.5, 0, 0.608], ["Sn", "2b", 0.5, 0, 0.8278]], "relaxed_in": "r²SCAN", "starting_structure": "a calculated one from the Alexandria database"}, "ground_state": {"method": "r²SCAN", "program": "dft", "energy_above_hull_meV_per_atom": 112, "magnetic_order": "none"}, "notes_on_the_results": {"notes": ["The free electrons' plasma energy is 3.77 eV (1.9 along a, 4.3 along b and 4.5 along c). The plasmon is given for light polarised along c, where the crystal conducts best. That polarisation's ε₁ first rises through zero at 2.34 eV, but with an ε₂ of 11 that is too damped to count as a plasmon. The lowest zero that is sharp, or has little loss, is the plasmon at 10.11 eV.", "Up to 8 eV, the mean ε₂ of the transitions between bands has a local peak of 12 at 3.0 eV. For light polarised along c, the ε₂ of the transitions between bands is already over 1 at 0.3 eV, the lowest energy that is looked at, so no onset is given. A clear window, in which it stays under 1 just above the plasmon, is looked for only where the plasmon lies under 5 eV.", "At 633 nm, by axis, ε is 6.3 + 6.5i along a, −3.7 + 11i along b and −7.6 + 12i along c. Depending on the polarisation, it reflects 29% along a, 52% along b and 61% along c, a contrast of 32 points.", "The absorption of a small sphere of it in water has no strong, clear peak between 0.5 and 5 eV, but rises to 83 μm² per μm³ by 5 eV. The sphere's plasmon needs ε₁ near −3.5 and a small ε₂.", "From 2.55 eV to 4.93 eV, ε₁ is negative for one polarisation and positive for another, and that is the widest of several such stretches. But to count as hyperbolic it has to be larger in size than ε₂ in both, and no such range is 0.05 eV wide. Within that stretch it comes nearest at 3.76 eV, where ε is 4.4 + 7.7i along a, −0.20 + 8.6i along b and −4.1 + 7.3i along c."]}, "run_times": {"this_property": ["r²SCAN single point with independent-particle optics (5 atoms, 400 k-points, 100-point k-mesh for the optics, 89 bands, k·p interpolation between the k-points): 64 s on 4 vCPUs (Intel Xeon)."]}}